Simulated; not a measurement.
{"guest": "Zr", "face": "Co(0001)", "about": "Zr in place of Co, from the face inwards. That bears on whether it gathers at the face of a growing film of Co, or is buried in it.", "method": "Plane-wave PAW DFT in VASP 6.6.1, with its usual datasets at 450 eV. rev-vdW-DF2 made the structures, from the proposals of the learned potential PET-MAD. RPBE, BEEF-vdW and r²SCAN+rVV10 are single points on those, with all lengths scaled to each one's own lattice. The face is an ideal one, in a small cell with no other defect, and energies are electronic unless they say otherwise. The slab is Co54, 10.0 Å thick with its lowest 18 atoms held, in a cell of 0.48 nm² by 23.5 Å. Its k-mesh is 3×3 for structures and 5×5 for energies, which are extrapolated from a Gaussian smearing of 0.2 eV, and have a dipole correction. The slab is a ferromagnet in every run, and rev-vdW-DF2's nonlocal term has its form for spin. Against rev-vdW-DF2's, lengths are +1.7% in RPBE, +1.2% in BEEF-vdW, -0.2% in r²SCAN+rVV10. The guest is counted from solid Zr, and the atom that it replaces from ferromagnetic solid Co.", "search": "One Co atom was replaced in each of 3 of its planes. At each site, PET-MAD relaxed 32 starts up to 1.5 Å off the site, and DFT the lowest one or two that stayed within 2.4 Å of it and left the other atoms on theirs. Any structure in which whole planes of the film had slid was set aside, even if lower, since these values are for the unfaulted film. The guest may be lower between the atoms, on top of the face, or where a neighbour has filled the site, none of which is sought here, and nor is any barrier.", "known_errors": ["Our check against measurements, mostly quoted ones, had only lone atoms in pure metals, with no halogen and only two on a lattice site. It added the interstitials' zero-point energies. For the deepest H's energy against the enthalpy of solution in the bulk, in 14 cases (H), rev-vdW-DF2 was off by a mean 0.11 eV (24% of their mean size), and by 21% in the changes between them, which met our mark. The first figure is 42% in RPBE, 52% in BEEF-vdW and 23% in r²SCAN+rVV10. For the face's state against the deepest, beside the enthalpy of segregation, in 15 cases (C, S, Si and H), rev-vdW-DF2 was off by a mean 0.29 eV (23% of their mean size), and by 56% in the changes between them, which missed our mark. The first figure is 25% in RPBE, 25% in BEEF-vdW and 30% in r²SCAN+rVV10. Those on a lattice site were off by 0.70 eV (50%) and 0.75 eV (79%), against measurements that we had marked beforehand as weak.", "In random samples, the differences between a case's states and tops moved by a mean 0.01 eV (1% of their mean size) and at most 0.10 eV, in 174 cases, with two more k-points each way in rev-vdW-DF2. Lone atoms' formation energies then moved by a mean 0.01 eV (1% of their mean size) and at most 0.14 eV, in 171 cases. The Bader charges' grid wasn't tested.", "Our DFT code, a second code with its own datasets, differed on the energies between states and tops by a mean 0.02 eV (1% of their mean size) and at most 0.14 eV, in 122 cases, and in r²SCAN+rVV10 by a mean 0.02 eV (1% of their mean size) and at most 0.15 eV, in 122 cases. It didn't repeat the formation energies.", "On lattice sites, a larger slab moved those differences in rev-vdW-DF2 by a mean 0.11 eV (13% of their mean size) and at most 0.53 eV, in 18 cases, and the formation energies by a mean 0.09 eV (5% of their mean size) and at most 0.59 eV, in 20 cases.", "Between the atoms, a larger slab moved those differences in rev-vdW-DF2 by a mean 0.08 eV (4% of their mean size) and at most 0.37 eV, in 9 cases, and the formation energies by a mean 0.05 eV (4% of their mean size) and at most 0.20 eV, in 9 cases.", "With three times the starts, on the same potential, 1 of 119 states and 1 of 15 tops were new or over 0.05 eV lower."], "sites": [{"site_under_the_outermost_atoms_Å": 0.0, "the_guest_lies": "in the site", "formation_energy_eV": {"rev-vdW-DF2": -0.85, "RPBE": -0.58, "BEEF-vdW": -0.59, "r²SCAN+rVV10": -0.38, "range": "0.47 eV, 78% of their mean size", "signs": "agree"}, "energy_over_that_at_4.0_Å_eV": {"rev-vdW-DF2": -1.14, "RPBE": -0.92, "BEEF-vdW": -0.93, "r²SCAN+rVV10": -1.14, "range": "0.22 eV, 21% of their mean size", "signs": "agree"}, "in_rev-vdW-DF2": {"move_off_the_site_Å": 0.58, "height_over_the_clean_face's_outermost_atoms_Å": 0.58, "nearest_neighbours_Å": {"Co": [2.6, 2.6, 2.6, 2.6, 2.6, 2.6, 2.88, 2.88, 2.88]}, "bader_charge_e": 1.22, "largest_move_of_a_film_atom_Å": 0.06, "change_of_the_cell's_moment_μB": -4.3, "it_and_its_neighbours_Å": "Zr 0.00 0.00 0.58; Co 1.27 -2.19 -0.02; Co 2.53 0.00 -0.02; Co -1.27 -2.19 -0.02; Co 1.26 2.19 -0.02; Co -2.53 0.00 -0.02; Co -1.26 2.19 -0.02; Co 0.00 -1.41 -1.93; Co 1.22 0.71 -1.93; Co -1.22 0.71 -1.93"}}, {"site_under_the_outermost_atoms_Å": 1.9, "the_guest_lies": "in the site", "formation_energy_eV": {"rev-vdW-DF2": 0.2, "RPBE": 0.24, "BEEF-vdW": 0.24, "r²SCAN+rVV10": 0.65, "range": "0.45 eV, 135% of their mean size", "signs": "agree"}, "energy_over_that_at_4.0_Å_eV": {"rev-vdW-DF2": -0.09, "RPBE": -0.09, "BEEF-vdW": -0.1, "r²SCAN+rVV10": -0.11, "range": "0.02 eV, of values near zero", "signs": "agree"}, "in_rev-vdW-DF2": {"move_off_the_site_Å": 0.11, "height_over_the_clean_face's_outermost_atoms_Å": -1.83, "nearest_neighbours_Å": {"Co": [2.54, 2.54, 2.54, 2.54, 2.54, 2.54, 2.55, 2.55, 2.55, 2.63, 2.64, 2.64]}, "bader_charge_e": 1.29, "largest_move_of_a_film_atom_Å": 0.25, "change_of_the_cell's_moment_μB": -4.4, "it_and_its_neighbours_Å": "Zr 0.00 0.00 -1.83; Co 1.26 2.20 -1.91; Co -1.26 2.20 -1.91; Co 2.54 -0.01 -1.91; Co -2.54 -0.01 -1.91; Co 1.28 -2.19 -1.91; Co -1.28 -2.19 -1.91; Co 0.00 1.50 0.24; Co 1.30 -0.75 0.24; Co -1.30 -0.75 0.24; Co 0.00 1.46 -4.02; Co 1.27 -0.73 -4.02; Co -1.27 -0.73 -4.02"}}, {"site_under_the_outermost_atoms_Å": 4.0, "the_guest_lies": "in the site", "formation_energy_eV": {"rev-vdW-DF2": 0.29, "RPBE": 0.33, "BEEF-vdW": 0.34, "r²SCAN+rVV10": 0.76, "range": "0.47 eV, 109% of their mean size", "signs": "agree"}, "in_rev-vdW-DF2": {"move_off_the_site_Å": 0.06, "height_over_the_clean_face's_outermost_atoms_Å": -3.91, "nearest_neighbours_Å": {"Co": [2.54, 2.54, 2.54, 2.54, 2.54, 2.54, 2.57, 2.57, 2.57, 2.6, 2.6, 2.6]}, "bader_charge_e": 1.27, "largest_move_of_a_film_atom_Å": 0.18, "change_of_the_cell's_moment_μB": -4.3, "it_and_its_neighbours_Å": "Zr 0.00 0.00 -3.91; Co -2.54 0.01 -3.91; Co -1.26 -2.21 -3.91; Co -1.28 2.20 -3.91; Co 1.26 -2.21 -3.91; Co 1.28 2.20 -3.91; Co 2.54 0.01 -3.91; Co -1.28 0.74 -6.01; Co 0.00 -1.48 -6.01; Co 1.28 0.74 -6.01; Co -1.28 0.74 -1.77; Co 0.00 -1.47 -1.77; Co 1.28 0.74 -1.77"}}], "run_times": ["rev-vdW-DF2 single points on a crystal at several volumes in VASP, 2 runs (2 atoms): 289 to 432 s each on 16 vCPUs (AMD EPYC, Intel Xeon).", "RPBE single points on a crystal at several volumes in VASP, 2 runs (2 atoms): 52 to 76 s each on 16 vCPUs (AMD EPYC, Intel Xeon).", "BEEF-vdW single points on a crystal at several volumes in VASP, 2 runs (2 atoms): 356 to 399 s each on 16 vCPUs (AMD EPYC, Intel Xeon).", "r²SCAN+rVV10 single points on a crystal at several volumes in VASP, 2 runs (2 atoms): 214 to 272 s each on 16 vCPUs (AMD EPYC).", "a search with the learned potential PET-MAD, 4 runs (54 atoms): 45 to 74 s each on 16 vCPUs (AMD EPYC).", "rev-vdW-DF2 relaxation of a slab in VASP, with the learned potential PET-MAD choosing the steps, 5 runs (54 atoms): 1,701 to 2,929 s each on 16 vCPUs (AMD EPYC, Intel Xeon).", "rev-vdW-DF2 single point on a slab in VASP, with Bader's charges by critic2, 4 runs (54 atoms): 1,948 to 3,860 s each on 16 vCPUs (AMD EPYC, Intel Xeon).", "RPBE, BEEF-vdW and r²SCAN+rVV10 single points on a slab in VASP, 4 runs (54 atoms): 6,927 to 7,493 s each on 16 vCPUs (AMD EPYC)."]}